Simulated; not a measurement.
{"formula": "Cd2TeSe", "space_group": "P3m1", "property": "Seebeck coefficient against doping and temperature", "of": {"carriers": "electrons"}, "method": {"name": "Boltzmann equation at a constant relaxation time, on HSE06's bands with spin–orbit coupling, as our own script fitted them to its levels and r²SCAN's", "program": "The DFT code and BoltzTraP2 26.3.1", "known_error": "In our tests on 16 doped crystals with gaps under 1 eV in r²SCAN, it missed 66 measured coefficients by 20 μV/K in the median, and nine in ten by under 70."}, "notes": ["BoltzTraP2 interpolated the bands from 90 k-points that symmetry leaves distinct, and misses further points near the edges by about 1 meV.", "Each mass is that of one parabolic band with as many electrons and the same conductivity or Seebeck coefficient. Those are of the electrons alone, and count the undoped crystal's own among them.", "The values without an axis are for grains of all orientations side by side.", "While one sign of carrier conducts, the coefficient depends on how the relaxation time changes with energy, and not on its length. The second set of values has scattering in proportion to the density of states, which in doped crystals missed measurements by more, nearly always falling short, and sometimes had the wrong sign.", "The highest power factor is sought among the dopings of 10¹⁷ to 10²¹ per cm³ that give the coefficient the carriers' own sign, and leave the Fermi level within 0.5 eV of the gap.", "Doping only moves the Fermi level in the static crystal's bands, which is crude at 10²¹ per cm³. Phonon drag and polarons are left out, and whether the crystal can be so doped or so heated isn't calculated.", "The remaining notes are on the crystal's structure and ground state.", "Without spin–orbit coupling, a narrow gap in r²SCAN+rVV10 of a compound of Sb, Te, Hg or Tl can be too wide as well as too narrow.", "With spin–orbit coupling a gap in r²SCAN+rVV10 is usually too narrow, so it needn't be nearer the real one than the gap without."], "caution": "Some of these results are doubtful; see the notes after them.", "values": {"net_doping_per_cm3": [1e+18, 1e+19, 1e+20, 1e+21], "seebeck_coefficient_microvolt_per_K": {"300 K": [-216, -74, null, null], "600 K": [-307, -135, -43, null], "900 K": [-359, -182, -64, null]}, "seebeck_coefficient_with_scattering_by_density_of_states_microvolt_per_K": {"300 K": [-165, -39, null, null], "600 K": [-248, -83, -10, null], "900 K": [-298, -121, -17, null]}, "seebeck_coefficient_by_axis_microvolt_per_K": {"a": {"300 K": [-216, -74, null, null], "600 K": [-307, -135, -44, null], "900 K": [-357, -183, -66, null]}, "c": {"300 K": [-216, -73, null, null], "600 K": [-306, -134, -41, null], "900 K": [-362, -181, -61, null]}}, "conductivity_over_relaxation_time_1e18_per_ohm_m_s": {"300 K": [0.24, 2.1, null, null], "600 K": [0.21, 2.0, 13, null], "900 K": [0.2, 1.8, 13, null]}, "conductivity_over_relaxation_time_by_axis_1e18_per_ohm_m_s": {"a": {"300 K": [0.23, 2.0, null, null], "600 K": [0.21, 1.9, 13, null], "900 K": [0.19, 1.8, 13, null]}, "c": {"300 K": [0.25, 2.2, null, null], "600 K": [0.23, 2.1, 14, null], "900 K": [0.21, 2.0, 14, null]}}, "undoped_seebeck_coefficient_microvolt_per_K": {"600 K": -389, "900 K": -286}, "undoped_seebeck_coefficient_with_scattering_by_density_of_states_microvolt_per_K": {"600 K": -663, "900 K": -453}, "undoped_seebeck_coefficient_by_axis_microvolt_per_K": {"a": {"600 K": -259, "900 K": -196}, "c": {"600 K": -707, "900 K": -499}}, "undoped_conductivity_over_relaxation_time_1e18_per_ohm_m_s": {"600 K": 0.0013, "900 K": 0.03}, "undoped_conductivity_over_relaxation_time_by_axis_1e18_per_ohm_m_s": {"a": {"600 K": 0.0014, "900 K": 0.032}, "c": {"600 K": 0.0011, "900 K": 0.027}}, "undoped_carriers_of_each_sign_per_cm3": {"600 K": 4700000000000000.0, "900 K": 1.2e+17}, "fermi_level_above_the_conduction_band_bottom_eV": {"300 K": [0.01, 0.14, null, null], "600 K": [-0.05, 0.12, 0.5, null], "900 K": [-0.13, 0.08, 0.48, null]}, "conductivity_mass_in_electron_masses": {"300 K": [0.12, 0.14, null, null], "600 K": [0.13, 0.14, 0.21, null], "900 K": [0.14, 0.15, 0.22, null]}, "seebeck_mass_in_electron_masses": {"300 K": [0.11, 0.12, null, null], "600 K": [0.12, 0.12, 0.16, null], "900 K": [0.12, 0.13, 0.16, null]}, "highest_power_factor_over_relaxation_time_1e10_W_per_m_K2_s": {"300 K": 1.3, "600 K": 3.6, "900 K": 6.5}, "doping_at_that_power_factor_per_cm3": {"300 K": 3e+18, "600 K": 1e+19, "900 K": 2e+19}, "seebeck_coefficient_at_that_power_factor_microvolt_per_K": {"300 K": -131, "600 K": -132, "900 K": -132}, "gap_of_these_bands_eV": 0.78}, "structure": {"cell": {"a": 4.459, "c": 7.303}, "sites": [["Cd", "1a", 0, 0, 0], ["Cd", "1b", "1/3", "2/3", 0.4678], ["Te", "1a", 0, 0, 0.613], ["Se", "1b", "1/3", "2/3", 0.1059]], "relaxed_in": "r²SCAN+rVV10", "starting_structure": "a calculated one from the Materials Project"}, "ground_state": {"method": "r²SCAN+rVV10", "program": "dft", "energy_above_hull_meV_per_atom": 21, "magnetic_order": "none"}, "notes_on_the_results": {"notes": ["The bands are r²SCAN's, corrected by a fit to HSE06's own levels at 42 k-points. Near the edges the fit misses a point that is left out of it by about 1 meV, on average.", "The bands have a gap of 0.78 eV, against a gap of 0.44 eV in r²SCAN with spin–orbit coupling.", "Within 0.3 eV of their bottom, the conduction bands have minima at Γ (one valley).", "The undoped values hang on the gap, and the coefficient above all on the assumption that electrons and holes have the same relaxation time. At 600 K they hold only for a perfect crystal, since a real one's defects can outnumber so few carriers. At 300 K the gap is too wide for the sums to give them.", "A null Seebeck coefficient at one doping is where the Fermi level would lie over 0.5 eV beyond the gap, which wasn't calculated.", "The remaining notes are on the crystal's structure and ground state.", "Another structure of this formula, one from the Materials Project in space group P-4m2, lies 6 meV per atom below the crystal."]}, "run_times": {"this_property": ["r²SCAN single point, 2 runs (4 atoms): 4 s (100 k-points) and 7 s (375 k-points) on 4 vCPUs (AMD EPYC).", "r²SCAN single point with band energies, 2 runs (4 atoms, 240 k-points): 5 s (bands at 3 k-points) and 13 s (bands at 139 k-points) on 4 vCPUs (AMD EPYC).", "r²SCAN+SOC single point with band energies, 5 runs (4 atoms, 196 k-points): from 17 s (bands at 15 k-points) to 31 s (bands at 44 k-points) on 4 vCPUs (AMD EPYC), summing to 2.0 min.", "Gaussian-process model of a hybrid's correction to the bands, 3 runs: 1 s each on 4 vCPUs (AMD EPYC), summing to 3 s.", "HSE06+SOC single point with band energies, 2 runs (4 atoms, 75 k-points, light settings): 90 s (bands at 12 k-points) and 3.8 min (bands at 18 k-points) on 16 vCPUs.", "BoltzTraP2, band interpolation and Boltzmann transport (4 atoms, 8 bands, 90 irreducible k-points): 16 s on 4 vCPUs (AMD EPYC).", "BoltzTraP2, band interpolation and search for valleys (4 atoms, 8 bands, 90 irreducible k-points): 12 s on 4 vCPUs (AMD EPYC).", "Together these used 97 vCPU-minutes."]}}